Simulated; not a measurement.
{"series": "CC(O)CC(CF2)O*, on the clean faces of conductors", "what_changes": "the face", "about": "These values are gathered from the members' own records, and the series may have further members that aren't given here. A pair of members is compared in the methods that have both. The methods disagree on it if two put it in opposite orders, each by more than any stated margin, and it's otherwise too close to tell if one is within that margin. Signs are counted likewise. A percentage is null where the mean size is within the margin. Agreement between methods doesn't show that they're right.", "quantities": [{"quantity": "the energy of 5 CH4(g) + 2 H2O(g) + 2 HF(g) → CC(O)CC(CF2)O* + 13 H2(g), in eV", "methods_and_checks": ["Plane-wave PAW DFT. rev-vdW-DF2 made the structures and vibrations, from starts that learned potentials proposed, and r²SCAN+rVV10, optB88-vdW and RPBE are single points on those structures. optB88-vdW is close kin to rev-vdW-DF2, so their agreement shows little, and RPBE has no dispersion, so it binds large fragments too weakly. A star marks what is adsorbed. Each fragment is alone in its cell on a clean face, where a film that grows is crowded and rough. Energies are electronic, with no zero-point energy unless they say so. Against 9 binding energies of H, O and small molecules on Ru, Rh and Ir, derived from measurements, the mean absolute error was 0.33 eV (29% of the mean size) in rev-vdW-DF2, 0.49 (43%) in r²SCAN+rVV10, 0.33 (29%) in optB88-vdW and 0.29 (25%) in RPBE. In rev-vdW-DF2, all of them were too strong. RPBE's error is mostly that of NH₃ and two alkanes, which it binds too weakly or not at all. In rev-vdW-DF2, 7 differences between them of over 0.2 eV (0.61 on average) were 25% off, and 100% had the right sign. So rev-vdW-DF2 missed our pass mark (0.2 eV and 25%, with differences under 50% off and 85% right in sign). Trends between faces are barely tested. No measured case had a halogen, a precursor or a large ligand, or was on Mo or a compound."], "members": [{"member": "η₂-CuAl(001)", "rev-vdW-DF2": 8.18, "r²SCAN+rVV10": 9.25, "optB88-vdW": 7.73, "RPBE": 10.44}, {"member": "θ-CuAl₂(001)", "note": "It moves an atom of the slab by 1.28 Å, so it doesn't simply lie on the face as that was cut.", "rev-vdW-DF2": 7.55, "r²SCAN+rVV10": 8.43, "optB88-vdW": 6.99, "RPBE": 9.93}], "agreement": {"margin": 0.05, "all methods but RPBE": {"on_each_member's_sign": {"agree": 2, "disagree": 0}, "on_each_pair's_order": {"agree": 1, "disagree": 0}}, "all methods": {"on_each_member's_sign": {"agree": 2, "disagree": 0}, "on_each_pair's_order": {"agree": 1, "disagree": 0}}, "r²SCAN+rVV10 against rev-vdW-DF2": {"on_each_member's_sign": {"agree": 2, "disagree": 0}, "on_each_pair's_order": {"agree": 1, "disagree": 0}, "mean_difference": 0.975, "mean_absolute_difference_as_percent_of_the_mean_size": 12.4, "mean_absolute_difference_in_changes_between_members_as_percent_of_their_mean_size": 30.2}, "optB88-vdW against rev-vdW-DF2": {"on_each_member's_sign": {"agree": 2, "disagree": 0}, "on_each_pair's_order": {"agree": 1, "disagree": 0}, "mean_difference": -0.505, "mean_absolute_difference_as_percent_of_the_mean_size": 6.4, "mean_absolute_difference_in_changes_between_members_as_percent_of_their_mean_size": 17.5}, "RPBE against rev-vdW-DF2": {"on_each_member's_sign": {"agree": 2, "disagree": 0}, "on_each_pair's_order": {"agree": 1, "disagree": 0}, "mean_difference": 2.32, "mean_absolute_difference_as_percent_of_the_mean_size": 29.5, "mean_absolute_difference_in_changes_between_members_as_percent_of_their_mean_size": 19.0}}}]}